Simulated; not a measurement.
{"conductor": "Al3Ti (D022)", "space_group": "I4/mmm (139)", "shape": "a free-standing (112) film", "atoms_in_the_bare_cut's_repeat": "Al39Ti13", "nominal_thickness_nm_at_r²SCAN's_lattice": 2.97, "series": ["The (112) films of Al3Ti (D022)", "Conductors' bare films of about 3 nm in thickness"], "about": "The ballistic conductance counts the channels that are open along the current, with the atoms at rest. It's the most that this perfect periodic structure could pass, with ideal contacts, and isn't a resistivity: a real line conducts far less once it's longer than a mean free path, and roughness can scatter its surface's states most.", "method": "Plane-wave PAW DFT in VASP, in r²SCAN, PBEsol and RPBE, at 450 eV, with the datasets Al and Ti_pv, about 15 Å of vacuum and no dipole correction. The structure is r²SCAN's, and in PBEsol and RPBE it's scaled evenly to that method's own bulk volume, without being relaxed again. The self-consistent run, which gives the work function, has a Gaussian smearing of 0.06 eV, and k-points that span 60 Å or more. In its fixed potential we took the bands and their slopes at 81 k-points in r²SCAN. Our own script then continued each level linearly across its cell of that mesh, found the chemical potential at 300 K, and averaged the number of open channels over the electrons' energies. The bulk's values are calculated likewise, along the same direction. The nominal thickness is that of a layer that holds the conductor's atoms at the bulk's mean volume for an atom. The excess energy is at 0 K, over as much of the bulk crystal as its atoms make. 1 fΩ m² is 10⁻¹⁵ Ω m², and one quantum is 77.5 µS.", "structure_found_by": "It's a flat cut through the crystal. It keeps r²SCAN's bulk lattice along its plane, in the shortest repeat. PBEsol relaxed all its atoms, both as cut and from a shaken start with no symmetry. The shaken one ended no lower, to within 13 meV, so r²SCAN then relaxed the other. Longer repeats and other packings weren't searched, so it needn't be the lowest form, and a real film might reconstruct or break up. r²SCAN's relaxation has 0.1 eV of smearing, and k-points that span 40 Å or more. With those it also tried a start with parallel moments and one with mixed signs. The cell is 0.012 eV lower with moments, so it was relaxed again with them, and the other methods start from those. Each method's final run also started from larger moments, whose state is taken, with no further relaxation, if it's over 3 meV lower. Another magnetic order may be lower still.", "tests": "Our sums gave free electrons' exact conductance within 1% in one, two and three dimensions, but they can miscount at a node or a small gap, usually upwards, unless the mesh there is very fine. Several metals' bulk conductances are within about 1% of those that a second code, our DFT code, gave by another method, and CoSi's and CuAl2's within 3%. A finer mesh moved most tested bulks' by at most about 1%. In seven films, of Cu, Ru, Mo, NiAl, MoP, CoSi and NbAs, a cutoff of 600 eV, 5 Å more vacuum, denser k-points or a finer mesh for the bands moved r²SCAN's conductance by at most 1.1%, its excess energy by 0.4% and its work function by 0.03 eV (0.7%). ", "lab_check": "The conductance hasn't been checked against measurements. The work functions missed our check, on 24 clean faces of ten elements, in films of 1.5 nm or more, against Derry, Kern and Worth's recommended values (as arXiv:1902.07811 quotes them). On average r²SCAN's were 0.28 eV (5.9%) off, PBEsol's 0.20 eV (4.2%) and RPBE's 0.41 eV (8.7%), mostly too low, where our mark was 5%. Their changes between faces were 38 to 43% off, against a mark of 35%, though about 89% had the right sign.", "doubts": ["Some of these results are doubtful; see the notes after them."], "results": {"r²SCAN": {"ballistic_conductance_along": {"[11-1]": {"in_quanta_of_2e2_over_h_per_nm_of_width": 13.5, "per_area_of_the_cross_section_per_fOhm_m2": 0.352, "the_bulk's_per_fOhm_m2": 0.516, "over_the_bulk's": 0.683, "quanta_with_the_chemical_potential_shifted_by_eV": {"-0.2": 16.1, "-0.1": 14.9, "+0.1": 13.0, "+0.2": 11.6}, "percent_in_the_up_spin": 50, "conductivity_over_the_bulk's_if_all_states_had_one_lifetime": 0.46}, "[1-10]": {"in_quanta_of_2e2_over_h_per_nm_of_width": 11.7, "per_area_of_the_cross_section_per_fOhm_m2": 0.306, "the_bulk's_per_fOhm_m2": 0.494, "over_the_bulk's": 0.619, "quanta_with_the_chemical_potential_shifted_by_eV": {"-0.2": 12.9, "-0.1": 12.7, "+0.1": 11.1, "+0.2": 10.7}, "percent_in_the_up_spin": 50, "conductivity_over_the_bulk's_if_all_states_had_one_lifetime": 0.391}}, "density_of_states_at_the_chemical_potential_per_eV_and_atom_of_the_conductor": 0.425, "the_bulk's_density_of_states": 0.395, "work_function_eV": 4.17, "excess_energy_eV_per_atom": 0.107, "excess_energy_per_nominal_surface_J_m2": 1.62, "moments_in_the_atoms'_spheres_muB": {"least": -0.03, "most": 0.54, "sum": 1.0}}, "PBEsol": {"lengths_scaled_by": 0.999, "ballistic_conductance_along": {"[11-1]": {"in_quanta_of_2e2_over_h_per_nm_of_width": 13.9, "per_area_of_the_cross_section_per_fOhm_m2": 0.363, "the_bulk's_per_fOhm_m2": 0.514, "over_the_bulk's": 0.706, "quanta_with_the_chemical_potential_shifted_by_eV": {"-0.2": 16.6, "-0.1": 14.9, "+0.1": 13.1, "+0.2": 12.2}, "conductivity_over_the_bulk's_if_all_states_had_one_lifetime": 0.467}, "[1-10]": {"in_quanta_of_2e2_over_h_per_nm_of_width": 12.4, "per_area_of_the_cross_section_per_fOhm_m2": 0.325, "the_bulk's_per_fOhm_m2": 0.49, "over_the_bulk's": 0.663, "quanta_with_the_chemical_potential_shifted_by_eV": {"-0.2": 13.9, "-0.1": 12.6, "+0.1": 11.3, "+0.2": 11.4}, "conductivity_over_the_bulk's_if_all_states_had_one_lifetime": 0.404}}, "density_of_states_at_the_chemical_potential_per_eV_and_atom_of_the_conductor": 0.507, "the_bulk's_density_of_states": 0.424, "work_function_eV": 4.19, "excess_energy_eV_per_atom": 0.11, "excess_energy_per_nominal_surface_J_m2": 1.68, "moments_in_the_atoms'_spheres_muB": "none"}, "RPBE": {"lengths_scaled_by": 1.0133, "ballistic_conductance_along": {"[11-1]": {"in_quanta_of_2e2_over_h_per_nm_of_width": 13.8, "per_area_of_the_cross_section_per_fOhm_m2": 0.355, "the_bulk's_per_fOhm_m2": 0.503, "over_the_bulk's": 0.706, "quanta_with_the_chemical_potential_shifted_by_eV": {"-0.2": 16.6, "-0.1": 14.8, "+0.1": 12.9, "+0.2": 12.0}, "conductivity_over_the_bulk's_if_all_states_had_one_lifetime": 0.467}, "[1-10]": {"in_quanta_of_2e2_over_h_per_nm_of_width": 12.2, "per_area_of_the_cross_section_per_fOhm_m2": 0.315, "the_bulk's_per_fOhm_m2": 0.479, "over_the_bulk's": 0.659, "quanta_with_the_chemical_potential_shifted_by_eV": {"-0.2": 13.9, "-0.1": 12.4, "+0.1": 11.1, "+0.2": 11.2}, "conductivity_over_the_bulk's_if_all_states_had_one_lifetime": 0.407}}, "density_of_states_at_the_chemical_potential_per_eV_and_atom_of_the_conductor": 0.521, "the_bulk's_density_of_states": 0.438, "work_function_eV": 4.02, "excess_energy_eV_per_atom": 0.093, "excess_energy_per_nominal_surface_J_m2": 1.38, "moments_in_the_atoms'_spheres_muB": "none"}}, "agreement_on_the_conductance_per_area": {"[11-1]": {"range_across_methods_as_percent_of_their_mean": 3, "it_is": "below the bulk's in every method"}, "[1-10]": {"range_across_methods_as_percent_of_their_mean": 6, "it_is": "below the bulk's in every method"}}, "inside_the_film": {"about": "In r²SCAN. The shares of the conductance along [11-1] weigh each state by its projections on the atoms' spheres, which favour d orbitals.", "layers": 13, "spacings_of_the_top_layers_in_the_bulk_and_here_A": [[2.285, 2.281], [2.285, 2.294], [2.285, 2.284]], "percent_of_the_conductance_by_layer_from_the_top": [["Al3Ti", 10.2], ["Al3Ti", 7.1], ["Al3Ti", 6.8], ["Al3Ti", 7.0], ["Al3Ti", 7.5], ["Al3Ti", 7.7], ["Al3Ti", 7.4], ["Al3Ti", 7.7], ["Al3Ti", 7.6], ["Al3Ti", 7.0], ["Al3Ti", 6.8], ["Al3Ti", 7.1], ["Al3Ti", 10.2]]}, "structure_in_r²SCAN": {"repeat_A": [[5.0601, 0.0, 0.0], [0.0, 5.4056, 0.0]], "currents'_directions": {"[11-1]": [1.0, 0.0, 0.0], "[1-10]": [0.0, 1.0, 0.0]}, "atoms_A": [["Al", 0.374, 1.31, 7.495], ["Al", 0.374, 4.096, 7.495], ["Al", 2.774, 2.703, 7.397], ["Ti", 2.946, 0.0, 7.564], ["Al", 1.843, 4.06, 9.769], ["Al", 1.843, 1.346, 9.769], ["Al", 4.393, 0.0, 9.812], ["Ti", 4.358, 2.703, 9.726], ["Al", 3.282, 1.349, 12.06], ["Al", 3.282, 4.056, 12.06], ["Al", 0.746, 2.703, 12.05], ["Ti", 0.755, 0.0, 12.082], ["Al", 4.724, 4.055, 14.348], ["Al", 4.724, 1.351, 14.348], ["Al", 2.193, 0.0, 14.355], ["Ti", 2.194, 2.703, 14.336], ["Al", 1.106, 1.352, 16.632], ["Al", 1.106, 4.054, 16.632], ["Al", 3.634, 2.703, 16.628], ["Ti", 3.637, 0.0, 16.635], ["Al", 2.547, 4.054, 18.916], ["Al", 2.547, 1.351, 18.916], ["Al", 0.016, 0.0, 18.917], ["Ti", 0.017, 2.703, 18.914], ["Al", 3.988, 1.352, 21.2], ["Al", 3.988, 4.054, 21.2], ["Al", 1.459, 2.703, 21.2], ["Ti", 1.458, 0.0, 21.2], ["Al", 0.37, 4.054, 23.484], ["Al", 0.37, 1.351, 23.484], ["Al", 2.9, 0.0, 23.482], ["Ti", 2.901, 2.703, 23.486], ["Al", 1.811, 1.352, 25.769], ["Al", 1.811, 4.054, 25.769], ["Al", 4.343, 2.703, 25.772], ["Ti", 4.339, 0.0, 25.765], ["Al", 3.253, 4.055, 28.052], ["Al", 3.253, 1.351, 28.052], ["Al", 0.723, 0.0, 28.045], ["Ti", 0.724, 2.703, 28.064], ["Al", 4.695, 1.35, 30.34], ["Al", 4.695, 4.056, 30.34], ["Al", 2.172, 2.703, 30.35], ["Ti", 2.16, 0.0, 30.318], ["Al", 1.073, 4.06, 32.631], ["Al", 1.073, 1.346, 32.631], ["Al", 3.584, 0.0, 32.587], ["Ti", 3.619, 2.703, 32.674], ["Al", 2.543, 1.31, 34.905], ["Al", 2.543, 4.096, 34.905], ["Al", 0.143, 2.703, 35.003], ["Ti", -0.031, 0.0, 34.836]], "their_moments_muB": [0.0, 0.0, 0.0, 0.54, 0.0, 0.0, 0.0, -0.01, 0.0, 0.0, 0.0, -0.03, 0.0, 0.0, 0.0, -0.01, 0.0, 0.0, 0.0, 0.0, 0.0, 0.0, 0.0, 0.0, 0.0, 0.0, 0.0, 0.0, 0.0, 0.0, 0.0, 0.0, 0.0, 0.0, 0.0, 0.0, 0.0, 0.0, 0.0, -0.01, 0.0, 0.0, 0.0, -0.03, 0.0, 0.0, 0.0, -0.01, 0.0, 0.0, 0.0, 0.54]}, "notes_on_the_results": {"doubts": ["It has moments in r²SCAN, unlike the bulk in these runs. r²SCAN tends to overestimate a metal's moments, so they may be too large or spurious.", "The methods differ by over half on the largest moment, which is part of their spread."]}, "run_times": ["r²SCAN relaxation of a bulk crystal, in VASP, 2 runs (4 atoms): 65 to 144 s each on 16 vCPUs (AMD EPYC).", "r²SCAN bands of a bulk crystal, in VASP (4 atoms): 1,360 s on 32 vCPUs (Intel Xeon).", "PBEsol relaxation of a bulk crystal, in VASP, 2 runs (4 atoms): 24 to 29 s each on 16 vCPUs (AMD EPYC, Intel Xeon).", "PBEsol bands of a bulk crystal, in VASP (4 atoms): 480 s on 32 vCPUs (AMD EPYC).", "RPBE relaxation of a bulk crystal, in VASP, 2 runs (4 atoms): 26 to 50 s each on 16 vCPUs (AMD EPYC).", "RPBE bands of a bulk crystal, in VASP (4 atoms): 1,020 s on 32 vCPUs (AMD EPYC).", "PBEsol relaxation of a film, in VASP, 2 runs (52 atoms): 835 to 2,702 s each on 32 vCPUs (AMD EPYC).", "r²SCAN relaxation of a film, in VASP, 2 runs (52 atoms): 2,855 to 4,881 s each on 32 vCPUs (AMD EPYC).", "r²SCAN single point of a film, in VASP, 3 runs (52 atoms): 5,084 to 6,074 s each on 32 vCPUs (AMD EPYC).", "r²SCAN bands of a film, in VASP (52 atoms): 22,658 s on 32 vCPUs (AMD EPYC).", "r²SCAN single point of a bulk crystal, in VASP (4 atoms): 827 s on 16 vCPUs (AMD EPYC).", "PBEsol bands of a film, in VASP (52 atoms): 10,278 s on 32 vCPUs (AMD EPYC).", "PBEsol single point of a film, in VASP (52 atoms): 3,419 s on 32 vCPUs (Intel Xeon).", "PBEsol single point of a bulk crystal, in VASP (4 atoms): 248 s on 16 vCPUs (AMD EPYC).", "RPBE bands of a film, in VASP (52 atoms): 13,255 s on 32 vCPUs (AMD EPYC).", "RPBE single point of a film, in VASP (52 atoms): 3,452 s on 32 vCPUs (AMD EPYC).", "RPBE single point of a bulk crystal, in VASP (4 atoms): 174 s on 16 vCPUs (AMD EPYC)."]}